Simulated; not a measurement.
{"step": "cyclo[C(CH2CH3)(SiCl)CHCHCHCH]* → cyclo[C(CH2CH3)(Si)CHCHCHCH]* + Cl*", "face": "CoSi₂(110)", "about": "Part of a network of reactions for the thermal atomic layer deposition of CoSi2 on itself. The slab was cut from the crystal at rev-vdW-DF2's lattice (a = 5.349 Å), and is 7.6 Å thick, with its lowest 60% of atoms held and Co and Si outermost. In rev-vdW-DF2 its surface energy is 16% above that of the lowest face that was tried, (111), at chemical potentials midway between those of the film's equilibria with its two neighbouring solids. In rev-vdW-DF2's tests of this slab with Cl, CO and an adatom, a finer k-mesh than the energies' moved an energy of adsorption by up to 0.03 eV (1.8%), a wider cell (where the site was the same) by 0.02 eV (1.3%), and more held layers by 0.03 eV (1.8%), where the percentages are of those energies' mean size.", "method": "Plane-wave PAW DFT in our DFT code. rev-vdW-DF2 made the structures and vibrations, from starts that learned potentials proposed, and r²SCAN+rVV10, optB88-vdW and RPBE are single points on those structures. optB88-vdW is close kin to rev-vdW-DF2, so their agreement shows little, and RPBE has no dispersion, so it binds large fragments too weakly. A star marks what is adsorbed. Each fragment is alone in its cell on a clean face, where a film that grows is crowded and rough. Energies are electronic, with no zero-point energy unless they say so. The slab is Co30Si60, with its lowest 54 atoms held, in a cell of 1.21 nm² by 27.5 Å, with a dipole correction. Its k-mesh is 2×2 shifted for structures and 3×3 shifted for energies, which are extrapolated from a Gaussian smearing of 0.2 eV. Each energy had a search for lower electronic states. rev-vdW-DF2's also tested for a magnet, and the other methods have spin only where it found one. Wavenumbers are with the slab held still, so by the reduced mass the stretch of a bond to one of its atoms is too low, by up to about half where that atom is much the lighter. Reactants and products are each at their lowest found, and apart, from runs that aren't among those timed here. Atoms count as bonded within 1.22 times the sum of their covalent radii plus 0.1 Å, and hollows of different stacking aren't told apart.", "search": "The learned potential PET-MAD began 18 scans and 40 guesses with the bonds half made, and refined the lowest, which it also tried at 24 other places. Another learned potential climbed from 32 copies of the lowest tops. DFT tried 3 of the lowest paths, and a lower one may exist. Moves between sites and conformers are taken to be faster than the step. One calculator jumped between all these structures, which is the likely cause of any warning on its trajectory's energy.", "known_errors": ["Against 15 barriers of small molecules on Ru, Rh, Ir and NiAl, derived from measurements (three are those of functionals that match molecular beams, one of them RPBE), the mean absolute error was 0.41 eV (46% of the mean size) in rev-vdW-DF2, 0.50 (55%) in r²SCAN+rVV10, 0.35 (39%) in optB88-vdW and 0.16 (18%) in RPBE. On average rev-vdW-DF2 put the 7 from the gas 0.56 eV (77%) too low, the 5 splittings on the surface 0.29 eV (31%) too low and the 3 recombinations 0.28 eV (22%) too high. In rev-vdW-DF2, 29 differences between them of over 0.2 eV (0.87 on average) were 58% off, and 86% had the right sign. So rev-vdW-DF2 missed our pass mark (0.2 eV and 25%, with differences under 50% off and 85% right in sign). RPBE met it. Trends between faces are barely tested. No measured case had a halogen, a precursor or a large ligand, or was on Mo or a silicide.", "A random 162 steps were searched again on PET-MAD alone, about three times as hard and from another seed. In rev-vdW-DF2 its top was over 0.1 eV lower (about 14% of a typical barrier) in 24, and that much higher in 11. Only 10 of the lower ones were converged saddles that lead to the products, and those were at most 0.5 eV lower.", "As a test of the program alone, VASP made r²SCAN+rVV10 single points on the same structures for 1099 steps of smaller fragments without spin. Its barriers differed from our DFT code's by a mean 0.004 eV (0.6% of their mean size), and by at most 0.03."], "outcome": "The top is a saddle that was converged on DFT's forces, with a negative curvature along its mode. DFT relaxations from its two sides gave the structures before and after it. Those could stop at 0.05 eV/Å, so either may be a shelf and no true minimum.", "top_above_the_reactants_eV": {"rev-vdW-DF2": 0.48, "r²SCAN+rVV10": 0.56, "optB88-vdW": 0.65, "RPBE": 0.4, "range": "0.25 eV, 48% of their mean size (0.17 eV without RPBE)"}, "reaction_energy_eV": {"rev-vdW-DF2": 0.07, "r²SCAN+rVV10": -0.03, "optB88-vdW": 0.26, "RPBE": -0.17, "range": "0.43 eV, 325% of their mean size (0.29 eV without RPBE)", "signs": "differ, but only by RPBE's"}, "rates": {"about": "By transition-state theory, at kT/h over the highest in free energy of the top and the two sides, with no tunnelling, diffusion or count of equivalent paths. Where two fragments meet, a constant is per site, and is to be multiplied by both coverages. The adsorbate's atoms vibrate harmonically on a rigid slab, with imaginary modes and those under 50 cm⁻¹ raised to that, which understates the entropy of what is loosely bound.", "°C": [200, 300, 400], "forward": {"rev-vdW-DF2_zero_point_change_to_the_top_eV": -0.02, "rev-vdW-DF2_prefactor_over_the_top_at_300_°C_per_s": "1.8e+13", "log10_rate_constant_per_s": {"rev-vdW-DF2": [8.3, 9.2, 9.9], "r²SCAN+rVV10": [7.4, 8.5, 9.3], "optB88-vdW": [6.4, 7.7, 8.6], "RPBE": [9.1, 9.9, 10.4], "range": [2.7, 2.2, 1.8], "range_without_RPBE": [1.9, 1.5, 1.3]}}, "backward": {"rev-vdW-DF2_zero_point_change_to_the_top_eV": -0.01, "rev-vdW-DF2_prefactor_over_the_top_at_300_°C_per_s": "1.3e+12", "log10_rate_constant_per_s": {"rev-vdW-DF2": [7.9, 8.6, 9.1], "r²SCAN+rVV10": [6.0, 7.1, 7.8], "optB88-vdW": [8.0, 8.7, 9.2], "RPBE": [6.1, 7.2, 7.9], "range": [2.0, 1.6, 1.4], "range_without_RPBE": [2.0, 1.6, 1.4]}}}, "in_rev-vdW-DF2": {"apart": {"cyclo[C(CH2CH3)(SiCl)CHCHCHCH]*": "Si to 1 Co and 2 Si; C to 1 Si (×2)", "cyclo[C(CH2CH3)(Si)CHCHCHCH]*": "Si to 2 Co and 4 Si", "Cl*": "Cl to 1 Co and 1 Si"}, "along_the_path": {"before": {"eV_against_the_top_on_the_structures_mesh": -0.2, "parting_Si9–Cl10_Å": 2.18, "bonded": "Si to 1 Co and 2 Si; Cl to 1 Co; C to 1 Co (×2)"}, "top": {"eV_against_the_top_on_the_structures_mesh": 0.0, "parting_Si9–Cl10_Å": 2.83, "bonded": "Si to 2 Co and 4 Si; Cl to 1 Co; C to 1 Co (×2)"}, "after": {"eV_against_the_top_on_the_structures_mesh": -0.39, "parting_Si9–Cl10_Å": 4.04, "bonded": "Si to 2 Co and 4 Si; Cl to 1 Co and 1 Si; C to 1 Co"}}, "at_the_top": {"bonds_to_the_slab_Å": {"Si9–Si(s)": [2.56, 2.63, 2.66, 2.69], "Si9–Co(s)": [2.62, 2.71], "Cl10–Co(s)": [2.3], "C15–Co(s)": [2.35], "C17–Co(s)": [2.23]}, "own_bonds_Å": {"C1–C5": 1.53, "C5–C8": 1.54, "C8–Si9": 1.95, "C8–C11": 1.49, "C11–C13": 1.36, "C13–C15": 1.46, "C8–C17": 1.52, "C15–C17": 1.41}, "bader_charge_e": -0.32, "bader_charges_e": {"C1": 0.02, "C5": 0.07, "C8": -0.54, "Si9": 0.82, "Cl10": -0.58, "C11": -0.05, "C13": -0.04, "C15": -0.1, "C17": -0.14}, "work_function_eV": {"clean": 5.09, "with_it": 4.68}, "d_band_centre_of_the_bonded_atoms_when_clean_eV": -1.17, "largest_move_of_a_slab_atom_Å": 0.36, "wavenumbers_cm-1": "54i 60 66 76 84 112 118 150 165 208 226 236 239 281 307 394 428 550 567 715 753 776 788 807 833 894 911 946 988 1017 1049 1064 1069 1126 1146 1250 1263 1309 1345 1364 1373 1423 1437 1446 1512 2915 2934 2982 3000 3009 3097 3102 3112 3122", "structure_Å": "C1 0.00 0.00 3.70; H2 -0.12 -0.64 4.59; H3 0.99 -0.22 3.26; H4 -0.77 -0.30 2.97; C5 -0.15 1.47 4.09; H6 0.54 1.72 4.91; H7 -1.17 1.65 4.46; C8 0.13 2.48 2.96; Si9 -0.73 2.24 1.23; Cl10 -3.17 1.57 2.52; C11 -0.12 3.91 3.30; H12 -1.09 4.27 3.66; C13 0.97 4.67 3.02; H14 1.04 5.75 3.13; C15 2.04 3.82 2.50; H16 3.09 4.10 2.50; C17 1.56 2.50 2.45; H18 2.19 1.62 2.52; Co(s) 1.67 3.08 0.30; Co(s) -3.04 1.49 0.22; Si(s) -2.49 3.76 -0.01; Si(s) -1.18 0.04 0.00; Si(s) -0.15 4.53 0.00; Si(s) 1.18 0.86 -0.06"}}, "run_times": ["a search for a fragment's poses with the learned potential PET-MAD (108 atoms): 2,101 s on 16 vCPUs (Intel Xeon).", "a search for a step's saddles with the learned potential PET-MAD (108 atoms): 1,894 s on 16 vCPUs (Intel Xeon).", "rev-vdW-DF2 search for a saddle and its ends in our DFT code, with the learned potential PET-MAD choosing the steps (108 atoms): 1,248 s on 16 vCPUs (Intel Xeon).", "rev-vdW-DF2 relaxation of a slab in our DFT code (90 atoms): 25 s on 16 vCPUs (AMD EPYC).", "rev-vdW-DF2 single point on a slab in our DFT code, with a search for lower electronic states, 3 runs (90 to 108 atoms): 54 to 662 s each on 16 vCPUs (Intel Xeon).", "r²SCAN+rVV10 single point on a slab in our DFT code, with a search for lower electronic states, 2 runs (90 to 108 atoms): 242 to 262 s each on 16 vCPUs (Intel Xeon).", "optB88-vdW single point on a slab in our DFT code, with a search for lower electronic states, 2 runs (90 to 108 atoms): 78 to 86 s each on 16 vCPUs (AMD EPYC, Intel Xeon).", "RPBE single point on a slab in our DFT code, with a search for lower electronic states, 2 runs (90 to 108 atoms): 65 to 68 s each on 16 vCPUs (AMD EPYC).", "searches for saddles and their ends with a learned potential, and not DFT (108 atoms): 37 s on one shared H100.", "rev-vdW-DF2 force constants of an adsorbate by finite differences in our DFT code, 3 runs (108 atoms): 611 to 1,173 s each on 16 vCPUs (AMD EPYC, Intel Xeon)."]}